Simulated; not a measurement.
{"formula": "Rb3Sc(BO3)2", "space_group": "P-3m1", "property": "refractive index and optical absorption", "method": {"name": "r²SCAN by independent particles, moved to HSE06's gap, without excitons, local fields, phonons or spin–orbit coupling", "program": "dft", "known_error": "In our tests on 54 crystals with direct gaps over 1.2 eV, it missed the refractive index measured below the gap by 3% on average, while Abbe numbers were about a quarter too high, and absorption near the edge was often only half the measured."}, "notes": ["The remaining notes are on the crystal's structure and ground state.", "The gap in r²SCAN is typically 20 to 30% too narrow, by our tests."], "values": {"refractive_index_at_long_wavelengths": 1.69, "electronic_permittivity": 2.85, "refractive_index_at_589_nm": 1.71, "refractive_index_at_589_nm_by_polarisation": {"across c": 1.73, "along c": 1.67}, "birefringence_at_long_wavelengths": 0.056, "birefringence_at_589_nm": 0.06, "abbe_number": 48, "onset_of_direct_absorption_at_1_per_μm_eV": 5.37, "onset_above_band_gap_eV": 1.1, "onset_of_direct_absorption_at_10_per_μm_eV": 6.13, "direct_absorption_at_589_nm_per_μm": 0, "efficiency_of_an_ideal_solar_cell_0.5_μm_thick_by_direct_absorption_percent": 0.0}, "structure": {"cell": {"a": 5.445, "c": 6.961}, "sites": [["Rb", "1a", 0, 0, 0], ["Rb", "2d", "1/3", "2/3", 0.2371], ["Sc", "1b", 0, 0, 0.5], ["B", "2d", "1/3", "2/3", 0.6751], ["O", "6i", 0.1861, 0.8139, 0.6773]], "relaxed_in": "r²SCAN", "starting_structure": "a calculated one from the Alexandria database"}, "ground_state": {"method": "r²SCAN", "program": "dft", "energy_above_hull_meV_per_atom": 12, "magnetic_order": "none"}, "notes_on_the_results": {"notes": ["Every transition is moved up by 1.09 eV, which makes the least direct gap 4.27 eV, as in HSE06. That is also its band gap.", "The transition across r²SCAN's least direct gap, at Γ, is forbidden or nearly so: its Kane energy 2|p|²/m is under 0.01 eV. The first transition at that point whose mean Kane energy is 1 eV or more lies 1.85 eV higher.", "Direct absorption that is under 1 per μm, but can still matter in a thick piece, begins at the least direct gap of 4.27 eV.", "Some polarisation reaches 1 per μm at 5.28 eV, and at 5.91 eV all of them do, a spread of 0.63 eV. By axis, it is first reached at 5.28 eV across c and 5.91 eV along c.", "Up to 11 eV, the mean ε₂, smoothed by 0.1 eV, has peaks of 2.5 at 7.2 eV, 2.9 at 9.9 eV and 2.9 at 10.4 eV.", "The onsets share the error of HSE06's gap. In our tests on crystals other than halides to which it gave 4 to 6 eV, HSE06 missed 14 measured band gaps by 0.4 eV on average, nearly always too narrow, and 28 edges of absorption by as much, either way."]}, "run_times": {"this_property": ["HSE06 single point with band energies (12 atoms, 36 k-points, bands at 1 k-point): 14 s on 16 vCPUs (Intel Xeon).", "r²SCAN single point with independent-particle optics (12 atoms, 100 k-points, 83 bands, k·p interpolation between the k-points): 33 s on 4 vCPUs (Intel Xeon).", "r²SCAN single point with independent-particle optics (12 atoms, 100 k-points, 1 k-point for the optics, 25 empty bands): 11 s on 4 vCPUs (Intel Xeon).", "Together these used 6.7 vCPU-minutes."]}}